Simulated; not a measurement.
{"material": "amorphous SiO₂/largely crystalline HfO₂ with an oxide layer of 50% Ba and 50% Sr", "family": "dipole layers between amorphous silica and largely crystalline hafnia", "design": {"dopant": "Ba", "codopant": "Sr", "share": 50}, "added_cations_1e14_per_cm2": {"Ba": 3.63, "Sr": 3.63}, "method": "Learned potentials made this structure. NEP89 quenched the two films, and PET-MAD relaxed them, and then, with every mass set to 25 u, melted the middle of the stack at 5000 K, held it at 3200 K for 4.5 ps, cooled it to 1400 K in 9 ps and then to 100 K, and relaxed it. r²SCAN at 500 eV (PAW, Γ point, dipole correction) then relaxed it for up to 12 steps, towards 0.12 eV/Å. Atoms tagged 0 stayed where the potentials put them, and those tagged 2 moved as one body. The undoped stacks' and crystalline oxides' values were calculated beforehand in the DFT code, with the same PAW files. A threshold shift is the vacuum step of a blank, which is the same stack with a layer of HfO₂, less this stack's.", "check_against_measurements": "This method missed its check: for six elements, differences between mean shifts were 0.32 V off, where 0.25 was allowed and predicting no change gives 0.44. That supports a large change's direction, and not its size. The other quantities are unchecked. No measured shift was compared for Ba. Measured with Sr alone, in other stacks: the most negative of five caps of unknown dose (Kirsch et al., Applied Physics Letters, 2008), whose shifts were 0.25 to 0.6 V in size (Sivasubramani et al., VLSI Symposium 2007).", "limits": "There is no silicon channel, gate metal or fixed charge, and the layer was put at the interface by hand. The potentials have no explicit long-range electrostatics. PET-MAD's energies favour large dipoles more than r²SCAN's do, so it probably exaggerates differences between layers. The slab's free faces can set its gap. The melt's height is fixed by an assumed volume for each oxide, which the added thickness mostly repeats.", "note": "This is one small glass. Its step scatters from glass to glass by 0.6 to 1.2 V, depending on the layer, so only the mean of many is a prediction. A state's shares are as the DFT code divides it among the atoms, and another division would give other shares.", "zero_of_the_shifts": "The blank only adds HfO₂ to HfO₂, which should shift nothing, yet its vacuum step lies 0.26 ± 0.05 V from that of the stack with no layer, for an unknown cause. So the zero of these shifts is unsure by about that much, and those from the blank were mostly more negative than the measured ones.", "threshold_shift_of_all_cells_V": {"mean": -1.174, "standard_error": 0.09, "cells": 127, "mean_from_the_stack_with_no_layer": -0.912}, "r2SCAN": {"vacuum_step_hafnia_less_silica_eV": -0.969, "slab_gap_eV": 3.937, "highest_filled_state_shares": {"Si": 0.01, "O": 0.94, "Hf": 0.01, "Ba": 0.01, "Sr": 0.03}, "lowest_empty_state_shares": {"Si": 0.0, "O": 0.42, "Hf": 0.58, "Ba": 0.0, "Sr": 0.0}, "threshold_shift_V": -0.884, "largest_force_left_eV_per_angstrom": 0.333, "dopants": {"Ba": {"effective_coordination_number": 5.27, "oxygen_bond_angstrom": 2.709, "share_of_its_oxygens_on_Si": 0.61, "share_of_its_oxygens_on_Hf": 0.56}, "Sr": {"effective_coordination_number": 5.01, "oxygen_bond_angstrom": 2.501, "share_of_its_oxygens_on_Si": 0.56, "share_of_its_oxygens_on_Hf": 0.44}}, "Si_O_Si_bridges": 42, "oxygens_on_one_Si": 12, "O_O_bonds": 0}, "structure_from_the_learned_potentials": {"cell_angstrom": [10.5, 10.5, 29.0], "elements": "Si Si Si O O O O O Si O O O O O O O O O Si O Si O O O Si O O O O O Si O Si O O Si Si O Si Si Si O O O Si O O O Si O O Si O Si Si O O O O O O O O Si O O O Si Si O Si Si Hf O O Hf Hf O Hf O O O O O O Hf O Hf O Hf Hf O O Hf Hf O O O O Hf O O Hf O O O O Hf Hf Hf O Hf O O O O O Hf O O O O O Hf O Hf Hf O Hf O O O Hf O Hf O O O O O Hf O O O O Ba Sr O Sr Ba O O O Ba Sr O Ba O O Sr", "tags": "1010001100100101101101001010101101011000111101100110110100011001010110001221222122211212222212121222111211211122111121211121212211112222212111211111111111111111", "positions_angstrom": [[6.175, 9.429, 10.409], [5.356, 6.507, 5.691], [5.535, 1.563, 8.968], [4.18, 5.397, 5.53], [1.628, 4.806, 5.458], [1.114, 8.47, 7.625], [7.27, 2.145, 10.873], [5.998, 0.094, 9.321], [8.049, 5.33, 5.902], [6.78, 2.412, 8.355], [2.263, 1.838, 12.587], [6.089, 2.103, 5.839], [2.906, 4.525, 7.754], [5.436, 9.517, 11.773], [0.042, 10.028, 5.826], [10.467, 4.88, 11.873], [3.561, 4.308, 12.998], [6.75, 5.894, 5.097], [2.879, 5.584, 9.042], [6.486, 0.132, 14.627], [1.043, 8.726, 6.032], [5.717, 8.079, 9.524], [2.514, 9.02, 5.473], [9.442, 9.755, 8.159], [0.387, 1.728, 9.368], [4.476, 9.098, 7.377], [0.106, 7.958, 12.671], [7.927, 3.803, 6.411], [0.202, 0.047, 12.144], [8.487, 1.21, 6.608], [0.256, 4.687, 10.334], [1.625, 0.974, 10.12], [0.017, 8.71, 8.782], [8.299, 8.201, 15.699], [3.513, 2.834, 5.817], [1.71, 0.677, 11.712], [8.275, 0.867, 11.108], [0.571, 7.324, 5.372], [4.574, 1.642, 6.19], [4.758, 7.742, 8.211], [5.849, 2.681, 11.433], [9.508, 1.282, 10.139], [7.82, 9.808, 10.792], [5.597, 1.914, 12.853], [0.358, 5.767, 5.811], [0.653, 3.269, 9.672], [2.357, 9.636, 12.019], [5.62, 6.753, 7.273], [9.351, 6.058, 8.337], [1.413, 5.696, 9.746], [9.263, 5.01, 9.567], [4.083, 9.208, 5.796], [3.844, 5.268, 10.344], [8.468, 6.608, 15.717], [9.804, 0.37, 7.03], [9.539, 7.451, 9.11], [4.896, 7.964, 5.072], [0.142, 5.61, 7.432], [4.504, 1.344, 7.795], [8.226, 0.984, 12.783], [9.867, 6.129, 16.462], [0.369, 1.413, 7.735], [4.37, 0.25, 5.372], [4.427, 5.193, 11.896], [9.456, 5.36, 5.076], [0.753, 8.904, 10.173], [3.315, 7.041, 8.377], [0.809, 9.027, 11.767], [6.92, 1.416, 13.773], [8.207, 6.273, 7.223], [3.06, 4.377, 6.13], [7.349, 2.369, 6.819], [6.611, 5.912, 18.471], [9.987, 5.144, 23.872], [6.49, 7.951, 23.928], [7.911, 8.37, 20.113], [1.24, 9.102, 23.497], [9.989, 10.394, 23.873], [8.237, 3.851, 23.501], [8.261, 7.345, 18.419], [1.239, 7.632, 22.106], [1.237, 5.108, 21.914], [2.987, 5.144, 23.868], [2.744, 5.836, 16.599], [2.504, 8.498, 15.843], [2.989, 1.268, 22.398], [1.489, 3.612, 15.16], [8.24, 9.101, 23.501], [6.485, 2.701, 23.929], [6.488, 1.265, 22.403], [1.238, 3.852, 23.496], [8.236, 2.38, 22.115], [8.489, 4.62, 18.898], [2.989, 6.518, 22.398], [0.947, 8.66, 19.969], [4.747, 10.357, 21.915], [4.964, 6.826, 17.767], [2.989, 7.954, 23.924], [4.744, 5.108, 21.916], [4.739, 3.852, 23.498], [2.919, 3.452, 19.096], [1.72, 1.919, 17.316], [2.393, 3.956, 17.143], [8.239, 7.631, 22.112], [9.58, 9.419, 19.751], [6.352, 9.446, 19.561], [8.238, 5.105, 21.918], [3.094, 7.63, 17.607], [2.026, 10.444, 16.488], [2.981, 2.727, 14.253], [4.741, 7.632, 22.11], [9.986, 1.266, 22.401], [4.058, 3.366, 15.899], [10.056, 1.935, 20.096], [0.61, 4.327, 18.08], [10.089, 6.927, 20.339], [8.238, 10.356, 21.918], [8.244, 2.707, 19.538], [6.488, 5.142, 23.875], [8.148, 1.8, 17.829], [3.046, 8.445, 19.845], [3.18, 0.838, 15.07], [1.237, 10.357, 21.914], [10.036, 5.971, 18.503], [9.992, 7.953, 23.924], [4.435, 10.0, 19.537], [4.742, 9.102, 23.499], [1.236, 2.381, 22.107], [1.441, 1.794, 19.284], [6.624, 6.71, 20.326], [6.569, 1.96, 20.392], [0.183, 10.439, 15.804], [6.49, 6.515, 22.402], [4.739, 2.382, 22.109], [9.988, 6.517, 22.4], [6.489, 10.392, 23.877], [2.99, 10.394, 23.867], [5.828, 4.054, 18.748], [2.986, 2.704, 23.922], [3.811, 9.612, 17.658], [4.738, 2.826, 19.823], [3.069, 1.138, 20.348], [9.989, 2.703, 23.926], [1.268, 10.33, 18.666], [7.281, 5.74, 16.479], [8.089, 6.099, 11.831], [9.234, 9.604, 14.059], [8.629, 5.974, 14.226], [4.323, 9.459, 13.728], [5.116, 5.603, 15.161], [4.864, 6.529, 12.648], [5.855, 4.29, 11.674], [7.307, 2.631, 14.733], [9.403, 3.332, 15.994], [5.786, 1.666, 16.555], [4.807, 1.31, 18.616], [1.04, 6.083, 14.204], [1.118, 7.453, 18.352], [4.824, 2.303, 10.24], [9.04, 9.896, 17.456]]}, "structure_after_r2SCAN": {"cell_angstrom": [10.5, 10.5, 29.0], "elements": "Si Si Si O O O O O Si O O O O O O O O O Si O Si O O O Si O O O O O Si O Si O O Si Si O Si Si Si O O O Si O O O Si O O Si O Si Si O O O O O O O O Si O O O Si Si O Si Si Hf O O Hf Hf O Hf O O O O O O Hf O Hf O Hf Hf O O Hf Hf O O O O Hf O O Hf O O O O Hf Hf Hf O Hf O O O O O Hf O O O O O Hf O Hf Hf O Hf O O O Hf O Hf O O O O O Hf O O O O Ba Sr O Sr Ba O O O Ba Sr O Ba O O Sr", "tags": "1010001100100101101101001010101101011000111101100110110100011001010110001221222122211212222212121222111211211122111121211121212211112222212111211111111111111111", "positions_angstrom": [[6.316, 9.4, 10.367], [5.356, 6.507, 5.691], [5.484, 1.625, 9.009], [4.18, 5.397, 5.53], [1.628, 4.806, 5.458], [1.114, 8.47, 7.625], [7.499, 2.295, 10.826], [5.584, 0.19, 9.72], [8.049, 5.33, 5.902], [6.78, 2.412, 8.355], [3.02, 1.766, 12.185], [6.089, 2.103, 5.839], [2.906, 4.525, 7.754], [6.148, 9.002, 11.869], [0.042, 10.028, 5.826], [10.498, 4.838, 11.856], [3.68, 4.274, 12.924], [6.75, 5.894, 5.097], [2.885, 5.583, 9.039], [6.58, 0.016, 14.443], [1.043, 8.726, 6.032], [5.779, 8.124, 9.437], [2.514, 9.02, 5.473], [9.442, 9.755, 8.159], [0.546, 1.748, 9.328], [4.476, 9.098, 7.377], [0.829, 7.979, 12.678], [7.927, 3.803, 6.411], [0.845, 0.093, 12.155], [8.487, 1.21, 6.608], [0.27, 4.684, 10.319], [1.89, 1.027, 9.879], [0.017, 8.71, 8.782], [8.713, 8.225, 15.826], [3.513, 2.834, 5.817], [2.243, 0.665, 11.421], [8.39, 0.912, 10.931], [0.571, 7.324, 5.372], [4.574, 1.642, 6.19], [4.758, 7.742, 8.211], [6.067, 2.818, 11.39], [9.765, 1.248, 10.19], [7.881, 9.996, 10.297], [5.853, 1.938, 12.753], [0.358, 5.767, 5.811], [0.729, 3.302, 9.621], [2.881, 9.593, 11.496], [5.62, 6.753, 7.273], [9.351, 6.058, 8.337], [1.428, 5.717, 9.745], [9.276, 5.001, 9.551], [4.083, 9.208, 5.796], [3.898, 5.279, 10.301], [8.765, 6.65, 15.526], [9.804, 0.37, 7.03], [9.538, 7.449, 9.113], [4.896, 7.964, 5.072], [0.142, 5.61, 7.432], [4.504, 1.344, 7.795], [8.368, 0.713, 12.571], [10.143, 5.9, 16.079], [0.369, 1.413, 7.735], [4.37, 0.25, 5.372], [4.472, 5.214, 11.849], [9.456, 5.36, 5.076], [0.718, 8.956, 10.171], [3.315, 7.041, 8.377], [1.303, 9.059, 11.663], [7.148, 1.246, 13.609], [8.207, 6.273, 7.223], [3.06, 4.377, 6.13], [7.349, 2.369, 6.819], [6.998, 5.619, 18.185], [10.449, 4.643, 23.599], [6.952, 7.45, 23.655], [8.316, 7.994, 19.901], [1.702, 8.601, 23.224], [10.451, 9.893, 23.6], [8.7, 3.35, 23.228], [8.687, 7.0, 18.22], [1.701, 7.131, 21.833], [1.699, 4.606, 21.641], [3.45, 4.643, 23.595], [3.19, 5.516, 16.441], [2.881, 8.217, 15.589], [3.451, 0.767, 22.125], [1.876, 3.287, 14.99], [8.703, 8.6, 23.228], [6.948, 2.2, 23.656], [6.95, 0.764, 22.13], [1.7, 3.351, 23.223], [8.698, 1.879, 21.842], [8.864, 4.319, 18.571], [3.452, 6.017, 22.125], [1.389, 8.208, 19.746], [5.209, 9.856, 21.642], [5.363, 6.597, 17.557], [3.452, 7.453, 23.65], [5.206, 4.607, 21.643], [5.201, 3.351, 23.225], [3.298, 3.066, 18.91], [2.145, 1.584, 17.124], [2.796, 3.634, 16.944], [8.701, 7.13, 21.839], [10.049, 8.97, 19.644], [6.83, 9.144, 19.319], [8.7, 4.604, 21.645], [3.482, 7.361, 17.362], [2.358, 10.156, 16.213], [3.383, 2.471, 14.061], [5.203, 7.131, 21.837], [10.448, 0.765, 22.128], [4.468, 3.06, 15.67], [10.505, 1.552, 19.852], [0.977, 4.051, 17.724], [10.607, 6.43, 20.066], [8.7, 9.854, 21.645], [8.734, 2.467, 19.373], [6.95, 4.641, 23.602], [8.59, 1.558, 17.675], [3.476, 8.065, 19.526], [3.384, 0.549, 14.736], [1.699, 9.856, 21.641], [10.417, 5.696, 18.148], [10.454, 7.452, 23.651], [4.886, 9.656, 19.232], [5.204, 8.601, 23.226], [1.698, 1.88, 21.834], [1.897, 1.368, 19.076], [7.039, 6.324, 20.072], [7.033, 1.789, 20.163], [0.511, 10.263, 15.59], [6.952, 6.014, 22.129], [5.201, 1.881, 21.836], [10.45, 6.016, 22.127], [6.951, 9.891, 23.604], [3.452, 9.893, 23.594], [6.123, 3.782, 18.4], [3.449, 2.203, 23.649], [4.225, 9.349, 17.388], [5.184, 2.554, 19.606], [3.505, 0.653, 20.088], [10.451, 2.202, 23.652], [1.632, 9.947, 18.402], [7.592, 5.679, 16.171], [7.947, 6.319, 11.647], [9.557, 9.311, 13.899], [8.762, 6.556, 13.9], [4.587, 9.118, 13.566], [5.4, 5.396, 14.981], [4.779, 6.584, 12.606], [5.993, 4.422, 11.704], [7.74, 2.387, 14.56], [9.901, 2.908, 15.804], [6.293, 1.509, 16.442], [5.294, 1.003, 18.454], [1.361, 5.849, 13.964], [1.485, 7.142, 18.032], [4.982, 2.601, 10.208], [9.559, 9.766, 17.438]]}, "run_times": ["melt and quench of 2 cells with the learned potential PET-MAD, 64 runs (160 atoms): 2,020 to 5,320 s each on 4 vCPUs (AMD EPYC, Intel Xeon).", "r²SCAN relaxation, 127 runs (160 atoms): 115 to 1,219 s each on 16 vCPUs (AMD EPYC, Intel Xeon).", "HSE06 single point, 4 runs (160 atoms): 393 to 486 s each on 16 vCPUs (AMD EPYC)."]}